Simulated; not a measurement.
{"formula": "DyMgAg", "space_group": "P-62m", "property": "orbital make-up of the electronic states", "method": {"name": "r²SCAN, with Löwdin's projections of the states", "program": "our DFT code", "known_error": "In our tests on 61 crystals, our DFT code and VASP agreed within 0.05 eV on a centre and 1 point on a share nine times in ten, but another choice of orbitals often changes a share by 10 to 60% of itself, and typically moves a centre by 0.1 eV, or by 0.3 for an early metal's d and 0.7 for a metal's p."}, "notes": ["Our DFT code projects the states on free atoms' orbitals, made orthogonal by Löwdin's method, and our own script averages over energy, so counts and shares are approximate.", "A shell's centre is the mean energy of the middle 80% of its filled states, over all its element's atoms, and its marks are the means around their 10% and 90% points. Its count includes its share of the bonds, so a formally empty shell has one too.", "Energies are from the Fermi level, and states are counted down to −12 eV, or −17 for Dy 5d. A shell may have gaps between its marks, so its centre is a mean and needn't be a level. Weight in a distant band can pull a mark far out, and the centre too.", "Densities of states are of both spins, and are converged to about 5%, except beside narrow peaks and in dips. Those at the Fermi level are averaged over about 0.1 eV, so beside a steep edge they take in its tail.", "The rest of the states lies in shells that aren't named, such as most elements' outer s, or in no orbital, as between the atoms. Most metals' empty p shells aren't projected on, so their neighbours' counts and shares take in part of that weight.", "The d shell of Dy is wide enough to take in part of the neighbours' states, so its weight in the filled states and at the Fermi level can be too high.", "The remaining notes are on the crystal's structure and ground state.", "Dy is calculated as trivalent, with its 4f electrons held in the core, so their moment and levels are left out. Its PAW file is pslibrary's, regenerated with an added f projector that was set by agreement with VASP."], "values": {"filled_shells": {"Dy 5d": {"electrons_per_atom": 2.3, "centre_eV": -1.62, "lower_mark_eV": -4.9, "upper_mark_eV": -0.2}, "Ag 4d": {"electrons_per_atom": 9.8, "centre_eV": -5.41, "lower_mark_eV": -5.7, "upper_mark_eV": -5.1}}, "states_at_the_fermi_level_per_eV_per_atom": 0.75, "mean_states_per_eV_per_atom_in_ranges_from_the_fermi_level": {"−1.5 to 0 eV": 0.52, "−0.3 to 0 eV": 0.85, "0 to 0.3 eV": 0.81, "0 to 1.5 eV": 0.64}, "shares_at_the_fermi_level_percent": {"Dy 5d": 60, "Ag 4d": 2, "the rest": 38}, "states_at_the_fermi_level_per_eV_per_atom_of_its_element": {"Dy 5d": 1.34, "Ag 4d": 0.051}}, "structure": {"cell": {"a": 7.607, "c": 4.167}, "sites": [["Dy", "3f", 0.4143, 0, 0], ["Mg", "3g", 0.756, 0, 0.5], ["Ag", "1a", 0, 0, 0], ["Ag", "2d", "1/3", "2/3", 0.5]], "relaxed_in": "r²SCAN", "starting_structure": "a calculated one from the Materials Project"}, "ground_state": {"method": "r²SCAN", "program": "our DFT code", "energy_above_hull_meV_per_atom": 0, "magnetic_order_without_4f_moments": "none"}, "notes_on_the_results": {"notes": ["Within 1.5 eV of the Fermi level the density of states, per eV and atom and averaged over about 0.1 eV, is highest (1.13) at the upper end of that range. Within 1.5 eV of the Fermi level it is lowest (0.21) at −1.40 eV."]}, "run_times": {"this_property": ["Our DFT code, r²SCAN single point with density of states (9 atoms, 324 k-points, 1,600-point k-mesh for the density of states): 24 s on 16 vCPUs (AMD EPYC)."]}}